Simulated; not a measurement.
{"material": "amorphous Hf₇₀Zr₂₀Al₁₀ oxide", "nominal_atomic_percent": {"Al": 3.39, "Hf": 23.73, "O": 66.1, "Zr": 6.78}, "how_its_cells_were_made": "The learned potential PET-MAD-S 1.6 cooled 6 melts of about 101 atoms (starting temperature 4200 to 4500 K) at 93 to 98 K/ps, with its pressure corrected to DFT's, to 45% of their starting temperature, and then to 300 K in a few ps. VASP, in r²SCAN+rVV10 without spin, then relaxed each glass's atoms and volume at 0 K. Springs kept the hot anions from pairing. So fast a quench leaves more disorder than a real glass has, and the composition may really crystallise or unmix.", "cell": "Number 5 of 6. One cell's values scatter about the glass's.", "atoms_in_the_cell": {"Al": 4, "Hf": 24, "O": 68, "Zr": 7}, "structure": {"method": "A learned potential's quench, last relaxed in r²SCAN+rVV10 by our DFT code.", "cubic_cell_side_angstrom": 10.817, "positions_angstrom": {"Al": [[2.78, 2.14, 5.63], [2.45, 4.7, 3.9], [4.18, 5.8, 1.47], [3.94, 7.28, 9.83]], "Hf": [[6.55, 4.28, 1.44], [7.44, 3.97, 7.2], [10.65, 3.31, 1.83], [9.85, 7.6, 1.42], [10.71, 3.31, 7.4], [8.21, 7.26, 6.72], [10.4, 1.55, 4.58], [7.01, 9.85, 0.9], [9.95, 5.38, 4.62], [7.47, 2.04, 9.89], [7.84, 1.83, 2.47], [6.85, 6.79, 9.79], [4.06, 5.99, 7.21], [1.49, 5.64, 9.97], [2.92, 9.57, 6.83], [5.43, 4.15, 4.65], [9.25, 4.69, 10.07], [1.53, 10.22, 2.25], [4.24, 10.48, 10.08], [2.99, 2.57, 1.3], [2.89, 2.9, 8.89], [7.0, 9.73, 8.47], [0.23, 8.84, 4.97], [7.25, 7.17, 3.55]], "O": [[5.42, 8.31, 3.62], [0.22, 10.56, 9.26], [10.75, 9.69, 0.86], [9.92, 1.44, 2.43], [8.85, 3.22, 8.51], [6.29, 3.04, 3.21], [5.81, 6.26, 0.79], [7.63, 8.46, 5.08], [5.57, 0.26, 4.95], [3.72, 1.65, 10.31], [10.8, 4.96, 8.74], [6.62, 7.87, 7.86], [2.13, 8.38, 5.27], [3.26, 0.91, 2.48], [0.93, 0.14, 4.01], [2.65, 4.83, 8.2], [9.24, 6.42, 2.98], [3.1, 6.46, 0.28], [5.74, 5.05, 6.66], [0.37, 7.33, 10.62], [8.6, 6.42, 0.14], [10.24, 3.52, 3.81], [2.57, 9.74, 0.43], [4.99, 6.12, 9.02], [7.35, 0.16, 6.85], [9.58, 2.7, 10.78], [6.31, 0.19, 9.99], [9.64, 10.3, 5.29], [0.0, 4.98, 0.61], [1.15, 2.23, 8.52], [8.89, 8.95, 7.68], [0.34, 8.47, 2.96], [8.31, 0.52, 0.79], [3.24, 0.44, 5.81], [6.35, 2.47, 8.28], [10.08, 7.25, 5.75], [8.05, 5.81, 8.29], [3.58, 3.22, 4.42], [8.71, 0.54, 9.12], [3.08, 9.19, 3.09], [5.08, 8.56, 9.98], [1.11, 1.54, 0.97], [1.07, 5.51, 4.61], [2.74, 10.01, 8.76], [7.78, 5.94, 5.16], [6.52, 2.29, 0.85], [6.89, 10.73, 2.86], [3.21, 6.07, 2.9], [7.2, 4.28, 10.26], [8.48, 3.8, 1.93], [5.06, 10.17, 1.21], [1.78, 3.67, 2.53], [2.28, 3.85, 10.59], [5.0, 10.47, 7.92], [9.85, 1.65, 6.63], [4.42, 4.04, 1.44], [7.66, 8.68, 10.18], [4.16, 7.88, 6.45], [0.85, 9.74, 6.85], [9.34, 4.32, 6.26], [6.0, 5.57, 3.24], [1.12, 2.66, 5.71], [3.73, 5.55, 5.21], [8.05, 8.43, 2.02], [3.8, 2.54, 7.08], [2.43, 7.41, 8.88], [6.51, 2.85, 5.78], [8.34, 1.5, 4.41]], "Zr": [[7.57, 10.5, 4.88], [4.69, 10.44, 3.15], [3.67, 7.51, 4.3], [9.91, 10.67, 7.52], [5.44, 1.25, 6.74], [10.21, 0.72, 0.03], [1.29, 9.02, 9.92]]}}, "density": {"method": "The volume that VASP's r²SCAN+rVV10 gave after the learned potential's quench.", "known_error": "It was 4% from the measured density (root mean square) in 45 oxide glasses and dense films.", "g_per_cm3": 8.03}, "thermal_conductivity": {"method": "Calculated by the harmonic theory of Allen and Feldman, in r²SCAN+rVV10 without spin, by our plane-wave PAW DFT code. That relaxed the cell's atoms again at its volume, to 0.003 eV/Å, and found its force constants by perturbation theory, at 500 eV and Γ. They were interpolated to 4×4×4 wavevectors, with the long-ranged forces of the Born charges. A mode's diffusivity sums its couplings to the others by the heat flux, and we gave that sum's delta function a Gaussian's standard deviation of 1.1 meV, which is four spacings of the lower half of the modes. The modes have Bose–Einstein statistics, and the structure is frozen at every temperature. Anharmonicity, the long free paths of sound waves, any electrons' heat and a film's interfaces are left out.", "known_error": "It usually reads low, and it failed its check on films. For about 55 bulk oxide glasses at room temperature, it gave a median 0.8 of the measured value, and 0.65 to 1.1 for eight in ten. About a quarter of those were measured as diffusivities, which we multiplied by our own heat capacities. For 19 oxide and nitride films the median was 0.8 too, but that range was 0.5 to 1.6, and it predicted the changes between one laboratory's films no better than assuming none. In–Zn and In–Ga–Zn oxides read 0.45 to 0.75, and no oxide of Hf or Zr could be checked. Other temperatures are nearly unchecked, and the cold values can be much lower still, as Si₃N₄'s was at 100 K.", "at_300_k_w_per_m_k": 0.866, "along_x_y_and_z_at_300_k_w_per_m_k": [0.873, 0.836, 0.888], "by_temperature_w_per_m_k": {"100 K": 0.41, "150 K": 0.577, "200 K": 0.705, "250 K": 0.799, "300 K": 0.866, "400 K": 0.95, "500 K": 0.996, "600 K": 1.02}}, "dielectric_response": {"method": "Perturbation theory in r²SCAN+rVV10 by our DFT code, on a shifted 2×2×2 mesh, with the ions' part from the harmonic modes at Γ. One soft mode can dominate that part in a cell.", "known_error": "These weren't themselves checked against measurements. In 356 oxide cells both constants were a median 2% above those of a method in VASP, whose static constant erred by about 25% against measured oxides. That one was 1.6 to 1.8 times too high for five of nine films with much La or Zr, and only 0.4 to 0.6 of the four highest measured constants, those of Nb₂O₅, SrTa₂O₆, LaLuO₃ and a bismuth borate.", "electronic_dielectric_constant": 4.28, "static_dielectric_constant": 18.8, "mean_born_charges_e": {"Al": 2.98, "Hf": 4.98, "O": -2.46, "Zr": 5.09}}, "run_times": ["r²SCAN+rVV10 relaxation, perturbation theory with a field and Allen–Feldman sums in our DFT code (103 atoms): 878 s on 16 vCPUs (AMD EPYC)."]}